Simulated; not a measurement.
{"formula": "LiNi2Ge", "space_group": "Fm-3m", "property": "plasma frequency and Fermi velocity", "method": {"name": "r²SCAN", "program": "The DFT code and BoltzTraP2 26.3.1", "known_error": "In our tests on 28 metals, its plasma frequencies missed the measured ones by 13% in the median and were mostly too high, most of all in the magnets Fe and FeSn, at 1.7 and 2.6 times the measured."}, "notes": ["BoltzTraP2 interpolated the bands from 165 irreducible k-points. The sums over the Fermi surface are at 300 K, without spin–orbit coupling. The plasma frequency is Drude's, unscreened. All electrons are taken to have one mean free path λ, which isn't calculated. Correlations that make electrons heavier are left out."], "structure": {"cell": {"a": 5.617}, "sites": [["Li", "4a", 0, 0, 0], ["Ni", "8c", 0.25, 0.25, 0.25], ["Ge", "4b", 0.5, 0.5, 0.5]], "relaxed_in": "r²SCAN", "starting_structure": "a calculated one from the Materials Project"}, "values": {"plasma_frequency_eV": 6.52, "rms_fermi_velocity_1e5_m_per_s": 5.53, "resistivity_times_mean_free_path_1e-16_ohm_m2": 6.74}, "ground_state": {"method": "r²SCAN", "program": "dft", "energy_above_hull_meV_per_atom": 6, "magnetic_order": "none"}, "notes_on_the_results": {"notes": ["On their own k-mesh, these sums have 0.59 states per eV and atom at the Fermi level."]}, "run_times": {"this_property": ["r²SCAN single point with band energies, 3 runs (4 atoms, 1,024 k-points): from 5 s (bands at 72 k-points) to 8 s (bands at 320 k-points) on 4 vCPUs (AMD EPYC), summing to 20 s.", "BoltzTraP2, band interpolation and Boltzmann transport, 2 runs (4 atoms, 3 bands): 9 s (72 irreducible k-points) and 15 s (165 irreducible k-points) on 4 vCPUs (AMD EPYC).", "Together these used 2.9 vCPU-minutes."]}}